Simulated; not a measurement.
{"formula": "Sc8Co2Al", "space_group": "C2/m", "property": "electric field gradients and quadrupole couplings", "method": {"name": "r²SCAN", "program": "dft", "known_error": "In our tests on 74 crystals, none a known magnet or with a U, 83 quadrupole couplings lay typically 10% from the measured ones, but small ones can be far off, and in four salts with nearly degenerate d orbitals Fe's Mössbauer splittings were mostly 1.6 to 3 times too large."}, "notes": ["The gradients are for atoms at rest. Vzz is the tensor's principal value of largest size. A coupling is the size of eQVzz/h, for the isotope's tabulated quadrupole moment Q (Stone, IAEA, INDC(NDS)-0833, 2021). A site's number counts its element's sites in the structure's order.", "The gradients are those of the magnetic state, whose order, uneven filling of the orbitals or slight distortion can give a site a gradient or an asymmetry that the structure's symmetry forbids. Where it makes a site's atoms differ, the largest is given. An NQR line leaves out the hyperfine field of that order, which would split it.", "The remaining notes are on the crystal's structure and ground state.", "r²SCAN puts the magnetic metals Cr, Fe and Co too low in energy beside many of their compounds, so one that has been made can seem unstable, most of all where that element is among its competing phases.", "r²SCAN can give a metal moments that are too large, or that the real one lacks, and can choose the wrong order."], "caution": "Some of these results are doubtful; see the notes after them.", "structure": {"cell": {"a": 8.179, "b": 12.222, "c": 4.763, "beta": 103.21}, "sites": [["Sc", "4g", 0, 0.2495, 0], ["Sc", "4i", 0.3811, 0, 0.1954], ["Sc", "8j", 0.1941, 0.131, 0.5748], ["Co", "4h", 0, 0.3121, 0.5], ["Al", "2a", 0, 0, 0]], "relaxed_in": "r²SCAN", "starting_structure": "a calculated one from the Alexandria database"}, "values": {"sites": {"Sc1": {"Vzz_1e21_V_per_m2": 4.36, "asymmetry": 0.83, "isotope": "45Sc", "quadrupole_coupling_size_MHz": 23.2, "highest_NQR_line_MHz": 4.6}, "Sc2": {"Vzz_1e21_V_per_m2": 3.68, "asymmetry": 0.17, "isotope": "45Sc", "quadrupole_coupling_size_MHz": 19.6, "highest_NQR_line_MHz": 4.18}, "Sc3": {"Vzz_1e21_V_per_m2": -3.62, "asymmetry": 0.92, "isotope": "45Sc", "quadrupole_coupling_size_MHz": 19.3, "highest_NQR_line_MHz": 3.75}, "Co": {"Vzz_1e21_V_per_m2": 4.64, "asymmetry": 0.36, "isotope": "59Co", "quadrupole_coupling_size_MHz": 47.1, "highest_NQR_line_MHz": 9.96}, "Al": {"Vzz_1e21_V_per_m2": 0.84, "asymmetry": 0.2, "Vzz_axis": "at 87° to its shortest bond (to Sc)", "isotope": "27Al", "quadrupole_coupling_size_MHz": 2.99, "highest_NQR_line_MHz": 0.889}}}, "ground_state": {"method": "r²SCAN", "program": "dft", "energy_above_hull_meV_per_atom": 98, "magnetic_order": "antiferromagnetic", "kind_of_order_is_decided_in_this_method": false}, "notes_on_the_results": {"notes": ["By Löwdin's projections, Al's p orbital along the axis of Vzz holds 1.00 electrons, and the two across it 1.05 each on average. These counts move charge from anions to cations, so they compare only between sites with like neighbours, and to about 0.03 electron. In our tests an imbalance of under 0.2 electron followed the gradient poorly.", "At Sc1, Sc2, Sc3 and Co, a coarser mesh of k-points may change the gradient by up to a quarter, or by 0.04 × 10²¹ V/m² where it is small.", "Where the asymmetry is near 1, Vzz's sign and axis say little.", "The remaining notes are on the crystal's structure and ground state.", "The magnetic order is undecided, since the lowest states are too close to rank with confidence."]}, "run_times": {"this_property": ["r²SCAN single point with electric field gradients, 2 runs (22 atoms, spin-polarised): 2.2 min (198 k-points) and 4.5 min (432 k-points) on 16 vCPUs (Intel Xeon).", "r²SCAN single point (22 atoms, 192 k-points, spin-polarised): 1.7 min on 16 vCPUs (AMD EPYC).", "Together these used 2.2 vCPU-hours."]}}